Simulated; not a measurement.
{"formula": "La2O2(CN2)", "space_group": "P-3m1", "property": "Seebeck coefficient against doping and temperature", "of": {"carriers": "holes"}, "method": {"name": "Boltzmann equation at a constant relaxation time, on r²SCAN's bands with spin–orbit coupling", "program": "The DFT code and BoltzTraP2 26.3.1", "known_error": "In our only tests with gaps over 1 eV in r²SCAN, on three oxides and TiCoSb, whose gaps reach 2.2 eV, it fell short of all 14 measured coefficients, typically by a third. Our checks add no k-points between the lines that a note describes, so a value can occasionally be off by several times what they show, above all where many bands cross near an edge, as in a supercell."}, "notes": ["Each mass is that of one parabolic band with as many holes and the same conductivity or Seebeck coefficient.", "While one sign of carrier conducts, the coefficient depends on how the relaxation time changes with energy, and not on its length. The second set of values has scattering in proportion to the density of states, which in doped crystals missed measurements by more, nearly always falling short, and sometimes had the wrong sign.", "Doping only moves the Fermi level in the static crystal's bands, which is crude at 10²¹ per cm³. Phonon drag and polarons are left out, and whether the crystal can be so doped or so heated isn't calculated.", "The remaining notes are on the crystal's structure and ground state.", "The gap in r²SCAN is typically 20 to 30% too narrow, by our tests."], "caution": "Some of these results are doubtful; see the notes after them.", "values": {"net_doping_per_cm3": [1e+18, 1e+19, 1e+20, 1e+21], "seebeck_coefficient_microvolt_per_K": {"300 K": [816, 618, 419, 217], "600 K": [853, 654, 456, 255], "900 K": [873, 675, 476, 276]}, "seebeck_coefficient_with_scattering_by_density_of_states_microvolt_per_K": {"300 K": [817, 619, 421, 221], "600 K": [850, 651, 452, 251], "900 K": [872, 673, 475, 275]}, "seebeck_coefficient_by_axis_microvolt_per_K": {"a": {"300 K": [831, 633, 435, 243], "600 K": [893, 695, 496, 297], "900 K": [908, 710, 511, 311]}, "c": {"300 K": [815, 616, 417, 215], "600 K": [848, 649, 451, 250], "900 K": [868, 669, 471, 271]}}, "conductivity_over_relaxation_time_1e18_per_ohm_m_s": {"300 K": [0.011, 0.11, 1.1, 11], "600 K": [0.01, 0.1, 1.0, 9.9], "900 K": [0.0086, 0.086, 0.85, 8.4]}, "conductivity_over_relaxation_time_by_axis_1e18_per_ohm_m_s": {"a": {"300 K": [0.0014, 0.014, 0.14, 1.4], "600 K": [0.0016, 0.016, 0.16, 1.7], "900 K": [0.0017, 0.017, 0.17, 1.7]}, "c": {"300 K": [0.03, 0.3, 3.0, 31], "600 K": [0.027, 0.27, 2.7, 26], "900 K": [0.022, 0.22, 2.2, 22]}}, "fermi_level_below_the_valence_band_top_eV": {"300 K": [-0.19, -0.13, -0.07, 0.0], "600 K": [-0.42, -0.3, -0.18, -0.05], "900 K": [-0.66, -0.48, -0.3, -0.12]}, "conductivity_mass_in_electron_masses": {"300 K": [2.5, 2.5, 2.5, 2.5], "600 K": [2.8, 2.8, 2.8, 2.8], "900 K": [3.3, 3.3, 3.3, 3.4]}, "seebeck_mass_in_electron_masses": {"300 K": [12, 12, 12, 11], "600 K": [8.1, 8.1, 8.0, 7.6], "900 K": [6.3, 6.3, 6.3, 6.0]}, "highest_power_factor_over_relaxation_time_1e10_W_per_m_K2_s": {"300 K": 53, "600 K": 64, "900 K": 64}, "doping_at_that_power_factor_per_cm3": {"300 K": 1e+21, "600 K": 1e+21, "900 K": 1e+21}, "seebeck_coefficient_at_that_power_factor_microvolt_per_K": {"300 K": 217, "600 K": 255, "900 K": 276}, "gap_of_these_bands_eV": 4.07}, "structure": {"cell": {"a": 3.999, "c": 8.404}, "sites": [["La", "2d", "1/3", "2/3", 0.3173], ["C", "1a", 0, 0, 0], ["O", "2d", "1/3", "2/3", 0.6034], ["N", "2c", 0, 0, 0.1462]], "relaxed_in": "r²SCAN", "starting_structure": "a calculated one, made by putting other elements into a structure from the Materials Project or the Crystallography Open Database and relaxing it with the learned potential PET-OMat"}, "ground_state": {"method": "r²SCAN", "program": "dft", "energy_above_hull_meV_per_atom": 0, "magnetic_order": "none"}, "notes_on_the_results": {"notes": ["The bands have a gap of 4.07 eV, against a gap of 4.07 eV without spin–orbit coupling. r²SCAN puts empty f bands too low and filled ones too high, so these results would be unreliable if the narrow f bands of La lay near a band edge, which this calculation doesn't tell.", "Within 0.3 eV of their top, the valence bands have maxima at Γ (one valley), at Γ (one valley, 0.07 eV lower) and at K (2 valleys, 0.16 eV lower). Valleys with a barrier of under 15 meV between them count as one. Where two bands cross, the interpolation can make the crossing look like a valley.", "The sums count the calculated bands' states within 1.2 eV of the band edges, with BoltzTraP2's limit on the Fermi function's argument (fd._FD_XMAX) set to 60. For the second set, our script finds the mean squared velocity at each energy in bins of 0.005 meV, on up to eight randomly shifted k-meshes.", "BoltzTraP2 interpolated the bands from 1,344 k-points that symmetry leaves distinct, and misses further points near the edges by about 1 meV. The crystal's lattice planes lie up to 8.4 Å apart, so each k-point near a band edge was put on a line of 16 across the zone, at right angles to those planes. As a check, the sums were repeated with lines of half as many, and with a Fourier series that is smoother from one line to the next, each time with other random shifts. That changes the given tables of Seebeck coefficients and conductivities by 1% or less, with a coefficient's size taken as at least 86 μV/K and at most 500.", "The values without an axis are for grains of all orientations side by side. It can conduct under 5% as well in the plane of a and b as it does at best, so the coefficient there is of little use.", "The highest power factor is sought among the dopings of 10¹⁷ to 10²¹ per cm³ that give the coefficient the carriers' own sign, and leave the Fermi level within 0.5 eV of the gap. At 300, 600 and 900 K it is still rising at one of those limits."]}, "run_times": {"this_property": ["r²SCAN+SOC single point with band energies, 2 runs (7 atoms, 108 k-points): 7 s (bands at 54 k-points) and 13 s (bands at 169 k-points) on 16 vCPUs (AMD EPYC).", "r²SCAN+SOC single point with band energies, 5 runs (7 atoms, 108 k-points): from 48 s to 97 s (both of those: bands at 233 k-points) on 4 vCPUs (Intel Xeon), summing to 5.7 min.", "BoltzTraP2, band interpolation and Boltzmann transport, 3 runs (7 atoms, 10 bands): from 25 s (680 irreducible k-points) to 42 s (1,344 irreducible k-points) on 4 vCPUs (AMD EPYC), summing to 1.7 min.", "BoltzTraP2, band interpolation and search for valleys (7 atoms, 10 bands, 187 irreducible k-points): 3 s on 4 vCPUs (Intel Xeon).", "Together these used 35 vCPU-minutes."]}}